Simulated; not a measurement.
{"formula": "K2Mg5Sn3", "space_group": "I4/mmm", "property": "Bader charges", "method": {"name": "r²SCAN, with Bader's analysis of the density", "program": "our DFT code", "known_error": "In our tests on over 100 crystals, our DFT code's and VASP's mean charges of an element differed by 0.01 e in the median, and by about 0.3 e at most, in perchlorates, where our DFT code's match a calculation with all the electrons."}, "notes": ["Sites are numbered by element in the order of the structure's list, and are given only where an element's atoms differ by 0.05 e or more.", "A Bader charge is not an oxidation state: in a salt it's usually smaller, and in an alloy it also counts how the atoms share the space.", "Our own script averages the atoms' charges, and gives any maximum of the density on a bond between two like atoms of a non-metal or metalloid to those atoms.", "Electrons between the atoms, as in an electride, count as an atom's unless the density has a maximum there.", "The values leave out spin–orbit coupling."], "values": {"mean_charges_e": {"K": 0.74, "Mg": 1.43, "Sn": -2.88}, "charges_of_unlike_sites_e": {"Mg1": 1.35, "Mg2": 1.45, "Sn1": -2.94, "Sn2": -2.85}, "mean_basin_volumes_Å3": {"K": 25.9, "Mg": 8.6, "Sn": 64.5}}, "structure": {"cell": {"a": 4.965, "c": 23.402}, "sites": [["K", "4e", 0, 0, 0.3012], ["Mg", "2a", 0, 0, 0], ["Mg", "8g", 0, 0.5, 0.0798], ["Sn", "2b", 0, 0, 0.5], ["Sn", "4e", 0, 0, 0.1411]], "relaxed_in": "r²SCAN", "starting_structure": "a calculated one from the Materials Project"}, "ground_state": {"method": "r²SCAN", "program": "our DFT code", "energy_above_hull_meV_per_atom": 0, "magnetic_order": "none"}, "run_times": {"this_property": ["Our DFT code, r²SCAN single point with Bader charges (10 atoms, 392 k-points): 41 s on 4 vCPUs (Intel Xeon)."]}}